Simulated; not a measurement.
{"formula": "MgInAlO4", "space_group": "P4_122", "property": "second-order optical susceptibility", "method": {"name": "the symmetry of the structure as r²SCAN relaxed it, within 0.03 Å", "program": "dft", "known_error": "It is exact for that structure, but the relaxation can lose a weak distortion, and can't find one that the starting structure's symmetry forbids."}, "notes": ["It is zero at low frequency, since the point group allows only d₁₄ = −d₂₅, which Kleinman's symmetry forbids there. At higher frequencies d₁₄ needn't be zero.", "The remaining notes are on the crystal's structure and ground state.", "The gap in r²SCAN is typically 20 to 30% too narrow, by our tests."], "values": {"powder_d_pm_per_V": 0.0, "largest_d_with_pump_and_harmonic_polarised_alike_pm_per_V": 0.0}, "structure": {"cell": {"a": 6.01, "c": 8.382}, "sites": [["Mg", "4a", 0, 0.2541, 0], ["In", "4c", 0.2503, 0.2503, 0.375], ["Al", "4b", 0.5, 0.2535, 0], ["O", "8d", 0.039, 0.2668, 0.7528], ["O", "8d", 0.2671, 0.4764, 0.9782]], "relaxed_in": "r²SCAN", "starting_structure": "a calculated one from the Open Quantum Materials Database"}, "ground_state": {"method": "r²SCAN", "program": "dft", "energy_above_hull_meV_per_atom": 26, "magnetic_order": "none"}}